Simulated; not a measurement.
{"formula": "La2ZnO4", "space_group": "C2/m", "property": "dielectric response", "method": {"name": "r²SCAN perturbation theory, at 0 K", "program": "dft", "known_error": "In our tests against measurements, in r²SCAN, electronic permittivities of main-group and closed-shell compounds were typically 4% too high (65 crystals)."}, "notes": ["The indices and the reflectance, at normal incidence, hold well below the gap and above the vibrations, and the polarisability is by Clausius and Mossotti's relation. A single permittivity is a mean over directions, and the single index and the reflectance follow from the mean electronic permittivity. The principal indices are listed lowest first, and the birefringence is their spread.", "Tensors have x along a and y in the plane of a and b, and a Born tensor is that of the atom at its site's listed position, with a row for each direction of the field. An element's sites are numbered in the structure's order.", "The listed frequencies are harmonic, at Γ and transverse, with each degenerate set given once, and a negative one is imaginary. Stability away from Γ wasn't calculated.", "The remaining notes are on the crystal's structure and ground state.", "The gap in r²SCAN is typically 20 to 30% too narrow, by our tests."], "caution": "The crystal's structure or ground state is in some doubt; see the notes after the results.", "structure": {"cell": {"a": 13.957, "b": 3.816, "c": 10.078, "beta": 118.47}, "sites": [["La", "4i", 0.1161, 0, 0.4512], ["La", "4i", 0.3482, 0, 0.1868], ["Zn", "4i", 0.341, 0, 0.7846], ["O", "4i", 0.0756, 0, 0.6561], ["O", "4i", 0.2588, 0, 0.3637], ["O", "4i", 0.2907, 0, 0.9221], ["O", "4i", 0.4447, 0, 0.7211]], "relaxed_in": "r²SCAN", "starting_structure": "a guess, made by putting other elements into another crystal's structure, and relaxing or resizing it with learned potentials"}, "values": {"static_permittivity": null, "electronic_permittivity": 3.92, "ionic_permittivity": null, "refractive_index": 1.98, "principal_refractive_indices": [1.945, 1.996, 1.998], "birefringence": 0.053, "reflectance_below_the_gap": 0.108, "electronic_polarisability_Å3_per_formula_unit": 13.9, "static_permittivity_tensor": null, "electronic_permittivity_tensor": [[3.92, 0, -0.1], [0, 3.98, 0], [-0.1, 0, 3.85]], "born_charges_e": [{"site": "La1", "mean": 3.83, "tensor": [[4.29, 0, -0.22], [0, 3.77, 0], [-0.05, 0, 3.44]]}, {"site": "La2", "mean": 4.04, "tensor": [[3.38, 0, 0.23], [0, 4.23, 0], [0.21, 0, 4.5]]}, {"site": "Zn", "mean": 1.87, "tensor": [[2.15, 0, -0.42], [0, 1.78, 0], [-0.5, 0, 1.7]]}, {"site": "O1", "mean": -2.66, "tensor": [[-2.79, 0, -0.12], [0, -2.67, 0], [-0.25, 0, -2.53]]}, {"site": "O2", "mean": -2.53, "tensor": [[-2.69, 0, 0.29], [0, -2.74, 0], [0.32, 0, -2.16]]}, {"site": "O3", "mean": -2.32, "tensor": [[-1.73, 0, 0.21], [0, -2.01, 0], [0.48, 0, -3.22]]}, {"site": "O4", "mean": -2.23, "tensor": [[-2.6, 0, 0.03], [0, -2.37, 0], [-0.23, 0, -1.74]]}], "infrared_active_frequencies_cm-1": [-60, 101, 107, 132, 178, 180, 209, 224, 229, 265, 307, 324, 329, 351, 451, 492, 598, 654], "permittivity_that_each_adds": null, "other_optical_frequencies_cm-1": [-56, 70, 82, 84, 107, 127, 161, 199, 205, 210, 230, 261, 275, 301, 309, 349, 364, 385, 526, 602, 665], "highest_polar_longitudinal_frequency_cm-1": 718}, "ground_state": {"method": "r²SCAN", "program": "dft", "energy_above_hull_meV_per_atom": 47, "magnetic_order": "none"}, "notes_on_the_results": {"notes": ["The static permittivity is too unsure to count as a result. A vibration at Γ is imaginary, at 60i cm⁻¹, so in r²SCAN the crystal would distort, unless zero-point motion or heat holds it. The ions' response holds only at a minimum. Moving the atoms along the vibration at 60i cm⁻¹ would lower the space group to C2. From the electrons and the real vibrations alone, the static permittivity would be 19.1 along b, and from 11.8 to 15.0 in the plane of a and c, with a mean of 15.3.", "The lowest optical vibration's kinetic energy is 72% Zn and 21% O, and the highest one's 82% O and 18% Zn.", "By site, the lowest vibration's kinetic energy is 72% Zn and 19% O2.", "The structure's symmetry forbids piezoelectricity.", "The remaining notes are on the crystal's structure and ground state.", "Another structure of this formula, one from the Materials Project in space group Pnma, lies 10 meV per atom below the crystal."]}, "run_times": {"this_property": ["r²SCAN DFPT Γ-point phonons, permittivity and Born charges with their ground state (14 atoms, 48 k-points, further k-points of its own for the field's response): 35 s on 16 vCPUs (AMD EPYC)."]}}